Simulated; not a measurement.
{"reaction": "SiCl3I → SiCl3 + I", "what": "Loss of I from trichloroiodosilane as a radical, in the gas", "about": "Each species is calculated as one uncharged molecule in vacuum, in its lowest form found, whatever its form in a real solid, liquid or vapour. Molecules are chosen to fill series, and some have never been made.", "series": ["Loss of I from MCl3I as a radical, in the gas", "Loss of X from SiCl3X as a radical, in the gas", "Loss of I from SiIZ3 as a radical, in the gas"], "method": {"program": "The DFT code, in Gaussian basis sets, with all electrons and scalar relativity (X2C).", "structures": "Shapes, conformers and spins were searched with the learned potential OrbMol-v2. The lowest few of each spin were then relaxed in PBE0-D3(BJ), which also gave the harmonic vibrations. That used x2c-TZVPPall on C and H, and the energies' basis on other atoms.", "energies": "Single points on those structures, each with a search for lower electronic states, in x2c-TZVPPall (quadruple zeta from K on) with added diffuse functions, and with no counterpoise correction. Open shells are unrestricted, and so is a singlet where that lowers it. Each species has the spin that is lowest in ωB97M-V, which is the main method. ωB97M(2) is a double hybrid.", "CCSD(T)": "On restricted Hartree–Fock orbitals, in x2c-TZVPPall, plus MP2's change on going to x2c-QZVPPall with added diffuse functions. Hf to Hg instead have cc-pwCVTZ-PP and cc-pwCVQZ-PP, with core potentials. The valence is correlated, with any shells just under it, and the rest is frozen. It isn't extrapolated to a complete basis.", "thermal_terms": "An ideal gas at 1 bar, of rigid rotors with PBE0-D3(BJ)'s unscaled harmonic vibrations. The entropy of modes under about 100 cm⁻¹ is damped by Grimme's formula. Only one conformer counts, so entropies and free energies of floppy molecules are rough. All the methods share these terms, and the spin–orbit shift.", "charges_and_bond_orders": "Intrinsic charges and spin populations come from the DFT code's own form of intrinsic atomic orbitals, and bond orders are Wiberg–Mayer indices in similar orbitals.", "spin_orbit_coupling": "Its shift is that of self-consistent two-component PBE0, in a triple-zeta basis with spin–orbit core potentials on heavy atoms. A light degenerate radical has its first-order lowering instead, and a free F, Cl or Br atom has its hydride's shift plus that lowering (an atom's from the DFT code's built-in PBE atom)."}, "check_against_measurements": "On 36 measured main-group bond enthalpies (nearly all to H, halogens or alkyls, and none of them to Ga or In), ωB97M-V is off by a mean of 10 kJ/mol (3.1%), and passes the marks that were set beforehand. Its changes between like molecules are 18% off, and 40 of the 40 clear ones have the right sign. The other methods' mean errors are PBE0-D3(BJ) 4.7% on 39, r²SCAN-D4 5.4% on 39, ωB97M(2) 3.3%, CCSD(T) 3.3% on 38. Cases that the two ωB97M functionals were probably fitted to don't count for those.", "check_of_the_search": "Of 139 random reactions that were searched again, with 2.5 times the effort and other random starts, 0 of 263 species and 2 of 32 saddles came out over 4 kJ/mol lower. The largest fall in a barrier was 41 kJ/mol (13%). The reaction enthalpies moved by a mean of 0.1 kJ/mol (0.04%). That leaves out 1 whose repeat hadn't ended.", "products_less_reactants": {"enthalpy_at_298_K_kJ_per_mol": {"ωB97M-V": 294.8, "PBE0-D3(BJ)": 292.5, "r²SCAN-D4": 283.7, "ωB97M(2)": 304.4, "CCSD(T)": 300.1}, "agreement": "The 5 values agree on its sign. They span 21 kJ/mol, or 7% of ωB97M-V's.", "its_parts_kJ_per_mol": {"ωB97M-V electronic energy": 328.6, "spin–orbit shift": -31.6, "PBE0-D3(BJ) zero-point energy": -3.9, "heating to 298 K": 1.6}, "PBE0-D3(BJ)_entropy_at_298_K_J_per_mol_K": 138, "ωB97M-V_Gibbs_energy_at_1_bar_kJ_per_mol": {"298 K": 254, "500 K": 225, "700 K": 197}, "D3(BJ)_dispersion's_part_of_PBE0's_value_kJ_per_mol": 10.3}, "the_broken_bond_in_PBE0-D3(BJ)": {"ligand": "I", "distances_Å": {"Si–I": 2.411}, "bond_order": 0.98, "relaxed_force_constant_N_per_m": 199, "ligand's_intrinsic_charge_e": -0.12, "ligand's_Bader_charge_e": -0.54, "electronic_energy_to_part_the_unrelaxed_fragments_kJ_per_mol": 326, "their_relaxation_afterwards_kJ_per_mol": {"the rest": -1, "the ligand": 0}}, "ceilings_on_the_rate": {"method": "A rough ceiling, as no path was searched: the equilibrium constant, times the rate at which the two products would rejoin if every collision of hard spheres 5 Å across did so, and at most kT/h. A barrier to rejoining, a change of spin or the need to line up makes the real rate lower, perhaps by powers of ten. It's the forward rate alone, in the high-pressure limit, so a small molecule at a reactor's pressure can be far slower, and a surface far faster. The rates aren't checked against measurements, and an error of 10 kJ/mol changes one 8-fold at 300 °C. The methods share their entropies, whose error can be tenfold too, and isn't in the spread.", "200 °C": {"log10_of_the_rate_per_s": {"ωB97M-V": -15.6, "PBE0-D3(BJ)": -15.4, "r²SCAN-D4": -14.4, "ωB97M(2)": -16.7, "CCSD(T)": -16.2}, "spread_across_methods_in_powers_of_ten": 2.3, "in_ωB97M-V": {"set_by": "the products' parting", "ΔH_kJ_per_mol": 294, "log10_of_the_prefactor_of_exp(−ΔH/RT)_per_s": 16.9}}, "300 °C": {"log10_of_the_rate_per_s": {"ωB97M-V": -10.0, "PBE0-D3(BJ)": -9.8, "r²SCAN-D4": -8.9, "ωB97M(2)": -10.8, "CCSD(T)": -10.4}, "spread_across_methods_in_powers_of_ten": 1.9, "in_ωB97M-V": {"set_by": "the products' parting", "ΔH_kJ_per_mol": 294, "log10_of_the_prefactor_of_exp(−ΔH/RT)_per_s": 16.8}}, "400 °C": {"log10_of_the_rate_per_s": {"ωB97M-V": -6.0, "PBE0-D3(BJ)": -5.8, "r²SCAN-D4": -5.1, "ωB97M(2)": -6.7, "CCSD(T)": -6.4}, "spread_across_methods_in_powers_of_ten": 1.6, "in_ωB97M-V": {"set_by": "the products' parting", "ΔH_kJ_per_mol": 294, "log10_of_the_prefactor_of_exp(−ΔH/RT)_per_s": 16.8}}}, "species": [{"species": "SiCl3I", "name": "trichloroiodosilane", "formula": "Cl3ISi", "spin": "singlet", "starts_relaxed": {"by the learned potential": 16, "by DFT, until clearly higher": 3}, "in_PBE0-D3(BJ)": {"bonds_to_the_centre": [{"ligand": "Cl", "count": 3, "distances_Å": {"Si–Cl": 2.027}, "bond_order": 0.9, "relaxed_force_constant_N_per_m": 298, "ligand's_intrinsic_charge_e": -0.28}, {"ligand": "I", "count": 1, "distances_Å": {"Si–I": 2.411}, "bond_order": 0.98, "relaxed_force_constant_N_per_m": 199, "ligand's_intrinsic_charge_e": -0.12}], "angles_degrees": {"Cl–Si–Cl": [109], "Cl–Si–I": [110]}, "centre's_charge_e": {"intrinsic": 0.96, "Bader": 2.77}, "dipole_moment_D": 0.46, "highest_filled_level_eV": -8.27, "orbital_gap_eV": 6.7, "zero_point_energy_kJ_per_mol": 17.1, "entropy_at_298_K_J_per_mol_K": 363, "strongest_harmonic_infrared_bands_[cm⁻¹,km/mol]": [[164, 3], [192, 5], [334, 17], [525, 172], [607, 290]], "atoms_Å": "Si 0.000 0.000 0.000; Cl -0.069 -1.852 -0.823; Cl -1.894 0.652 0.313; Cl 0.921 1.258 -1.296; I 1.208 -0.068 2.085"}}, {"species": "SiCl3", "name": "silicon trichloride", "formula": "Cl3Si", "spin": "doublet", "⟨S²⟩_in_ωB97M-V": 0.752, "starts_relaxed": {"by the learned potential": 16, "by DFT, until clearly higher": 3}, "in_PBE0-D3(BJ)": {"bonds_to_the_centre": [{"ligand": "Cl", "count": 3, "distances_Å": {"Si–Cl": 2.043}, "bond_order": 0.97, "relaxed_force_constant_N_per_m": 277, "ligand's_intrinsic_charge_e": -0.28}], "angles_degrees": {"Cl–Si–Cl": [109]}, "centre's_charge_e": {"intrinsic": 0.83, "Bader": 2.2}, "centre's_intrinsic_spin_population": 0.73, "dipole_moment_D": 0.56, "highest_filled_level_eV": -7.11, "orbital_gap_eV": 3.62, "zero_point_energy_kJ_per_mol": 13.2, "entropy_at_298_K_J_per_mol_K": 320, "strongest_harmonic_infrared_bands_[cm⁻¹,km/mol]": [[162, 2], [237, 5], [470, 19], [586, 336]], "atoms_Å": "Si 0.000 0.000 0.000; Cl 1.492 -1.090 -0.872; Cl 0.584 1.951 0.158; Cl -0.384 -0.747 1.862"}}, {"species": "I", "name": "iodine atom", "formula": "I", "smiles": "[I]", "spin": "doublet", "⟨S²⟩_in_ωB97M-V": 0.753}], "run_times": ["search over shapes, conformers and spins, with the learned potential OrbMol-v2, 2 runs (4 to 5 atoms): 11 to 17 s each on 4 vCPUs (AMD EPYC).", "PBE0-D3(BJ) relaxations and vibrations, in the DFT code, 3 runs (1 to 5 atoms): 6 to 337 s each on 4 vCPUs (AMD EPYC).", "single points in four functionals, with PBE0's charges and bond orders, in the DFT code, 3 runs (1 to 5 atoms): 7 to 67 s each on 4 vCPUs (AMD EPYC).", "PBE0 single points without and with spin–orbit coupling, in the DFT code, 3 runs (1 to 5 atoms): 4 to 24 s each on 4 vCPUs (AMD EPYC).", "CCSD(T) in a triple-zeta basis, and MP2 in a quadruple-zeta one, in the DFT code, 2 runs (4 to 5 atoms): 19 to 42 s each on 8 vCPUs (AMD EPYC).", "CCSD(T) in a triple-zeta basis, and MP2 in a quadruple-zeta one, in the DFT code (1 atoms): 5 s on 4 vCPUs (AMD EPYC).", "PBE0-D3(BJ) single points of the two unrelaxed fragments, in the DFT code (4 atoms): 7 s on 4 vCPUs (AMD EPYC)."]}